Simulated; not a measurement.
{"formula": "BiIrSe", "space_group": "P2_13", "property": "point defect", "of": {"defect": "Br on Se's site"}, "method": {"name": "DD-RSH-CAM supercell at one k-point, with the atoms held where r²SCAN left them after a search in PBEsol, and corrected for its size", "program": "VASP 6.6.1, with our DFT code for the band gap and the permittivities, and pydefect 0.10.1 for the correction", "known_error": "Seventeen donors' levels were 0.19 eV from measured ones on average, but the six deeper than 0.1 eV were 0.4 off and the worst 1.7."}, "notes": ["Charges from +1 to −1 were calculated, in a supercell of 48 atoms whose images lie 11.0 Å apart. There, at one mean-value k-point, away from Γ, VASP relaxed eight defect structures with PBEsol, and then, with r²SCAN, the best at each charge that the defect held. A relaxation stops, often at its first step in the second functional, once it is predicted to gain under 4 meV more in the first or 8 meV in the second, and that gain is counted. One that runs out of steps may have up to 50 meV left. The size correction (after Kumagai and Oba) uses a static permittivity of 27.", "Only the nearest neighbours are listed, so longer bonds may be left out.", "A shallow level's depth isn't the hybrid's own, since the model takes its mass and permittivity from the study in r²SCAN.", "The remaining notes are on the crystal's structure and ground state.", "Without spin–orbit coupling, the gap in r²SCAN of a compound of Pb, Bi or Po can be far wider than the real one, as it is in PbTe and Bi₂Te₃.", "With spin–orbit coupling a gap in r²SCAN is usually too narrow, so it needn't be nearer the real one than the gap without."], "caution": "Some of these results are doubtful; see the notes after them.", "structure": {"cell": {"a": 6.345}, "sites": [["Bi", "4a", 0.3703, 0.3703, 0.3703], ["Ir", "4a", 0.0132, 0.0132, 0.0132], ["Se", "4a", 0.6208, 0.6208, 0.6208]], "relaxed_in": "r²SCAN", "starting_structure": "a calculated one from the Materials Project"}, "values": {"host_band_gap_eV": 1.01, "stable_charges": [1, 0], "further_charges_may_be_stable": true, "transition_levels": [{"charges": "+1/0", "above_valence_band_eV": 1.01, "below_conduction_band_eV": 0.0, "kind": "shallow donor"}]}, "ground_state": {"method": "r²SCAN", "program": "our DFT code", "energy_above_hull_meV_per_atom": 0, "magnetic_order": "none"}, "notes_on_the_results": {"notes": ["VASP then ran DD-RSH-CAM on two of the defect's structures and on the perfect cell, with the atoms held. Those are the states that were stable in r²SCAN or might become so, and the hybrid hasn't tested any other charge. The valence-band top is the perfect cell's highest level, moved by r²SCAN's step from its k-point to the true top, and the gap of 1.0 eV is DD-RSH-CAM's by our DFT code. These values leave out spin–orbit coupling, which narrows the ground state's gap by 0.16 eV. DD-RSH-CAM's share of exact exchange falls from 100% at short range to 5% at long range, which is the inverse of the crystal's electronic permittivity, and is half way between at 0.4 Å. Where a band edge is made of d levels whose shell isn't full, DD-RSH-CAM's gap can be far too wide: by 1 to 3 eV in the monoxides from MnO to NiO (Liu et al., 2020, J. Phys.: Condens. Matter 32, 015502). In our tests it is 0.7 eV too wide in TiO₂, whose shell is empty, and in LiCoO₂, whose cobalt has no moment, it is 6.5 eV where HSE06 gives 4.2.", "As the Fermi level rises through the gap, the defect's charge goes from +1 to 0. (+1/0) is shallow: no deeper state of its electron was found, and a hydrogen-like model with a calculated band mass of 0.5 free-electron masses binds it by under 0.01 eV. No negative state was found to be stable in the gap.", "Counting from the valence-band top, the study from r²SCAN's energies, in HSE06's gap of 1.2 eV, has (+1/0) shallow, under 0.01 eV from the conduction-band bottom by a hydrogen-like model.", "At a charge of +1, it has 3 Ir at 2.61 to 2.65 Å and 1 Bi at 2.89 Å, where Se had 3 Ir at 2.57 Å and 1 Bi at 2.75 Å.", "In DD-RSH-CAM some of the charge is in a band at a charge of 0, so that state is left out.", "This method can miss carriers that trap themselves on low-spin Co in its oxides, so it may miss one on Ir here, and a shallow level may in truth be deep. At a charge of −1 the extra electrons spread widely from each of the search's usual starting structures that settled in PBEsol, whose conduction band lies too low. A DX centre isn't ruled out.", "These further numbers aren't settled. A state at a charge of 0 isn't counted, since some of the charge is in a band. If it is counted, then by DD-RSH-CAM's own states, at +1 and 0, (+1/0) lies 0.02 eV below the conduction-band bottom. The energy of so spread an electron depends on the cell. At its one k-point, the perfect crystal's lowest empty level lies 0.24 eV above the conduction-band bottom, and the electron gains up to 0.09 eV by exchange with itself."]}, "run_times": {"this_property": ["Our DFT code, r²SCAN DFPT permittivity and Born charges with their ground state (12 atoms, 5×5×5 k-mesh, further k-points of its own for the field's response): 38 s on 16 vCPUs (AMD EPYC).", "Our DFT code, RPA@r²SCAN dielectric matrix at one q-point with its ground state (12 atoms, 4 k-points, 1,066 empty bands, 150 eV screening cutoff): 32 s on 16 vCPUs (AMD EPYC).", "Our DFT code, DD-RSH-CAM single point, 2 runs (12 atoms, 54 k-points): 51 to 76 s each on 16 vCPUs (AMD EPYC).", "Our DFT code, DD-RSH-CAM's screened stand-in single point with band energies (12 atoms, 54 k-points, bands at 4 k-points): 2.2 min on 16 vCPUs (AMD EPYC).", "Our DFT code, HSE06 single point with band energies (12 atoms, 54 k-points, bands at 4 k-points): 85 s on 16 vCPUs (AMD EPYC).", "Our DFT code, HSE06 single point (12 atoms, 54 k-points): 32 s on 16 vCPUs (AMD EPYC).", "Our DFT code, r²SCAN single point with band energies (12 atoms, 5×5×5 k-mesh, bands at 4 k-points): 17 s on 4 vCPUs (AMD EPYC).", "Our DFT code, r²SCAN DFPT Γ-point phonons, permittivity and Born charges with their ground state (12 atoms, 5×5×5 k-mesh, further k-points of its own for the field's response): 78 s on 16 vCPUs (AMD EPYC).", "pydefect, finite-size charge corrections, 8 runs: 2 to 4 s each on 4 vCPUs, summing to 23 s.", "Its runs, timed or not, include those on the perfect crystal, and the semilocal search for the defect's structures."]}}